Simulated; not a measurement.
{"reaction": "[Cr(H₂O)₆]³⁺ + CH₂N₅⁻ ⇌ [Cr(CH₃N₅)(OH)(H₂O)₄]²⁺ + H₂O", "what": "Binding of CH₂N₅⁻, to give Cr(III) with 1 × 5-aminotetrazolate, at a net charge of +2", "ligand": {"name": "5-aminotetrazolate", "as_a_neutral_molecule": "CH₃N₅", "SMILES_without_its_movable_protons,_and_with_its_donors_numbered": "Nc1[n-:1][n:2][n:3][n:4]1"}, "about": "An equilibrium in water at 25 °C and infinite dilution, of the sort that decides what wet etches, cleans and polishes dissolve and keep in solution. A complex here has one central atom, and is given in its lowest form found, with whatever number of bound waters that has. Ions and ligands are crossed to fill series, so many of these species would really precipitate, polymerise or react further, or form too slowly to be seen, and none of that is considered.", "series": ["Binding of CH₂N₅⁻, to give M(III) with 1 × 5-aminotetrazolate, at a net charge of +2", "Binding of L, with a charge of −1, to give Cr(III) with 1 × L, at a net charge of +2", "Binding of CH₂N₅⁻, to give Cr(III) with n × 5-aminotetrazolate, at a net charge of +3 − n"], "method": {"solvent": "There are two models of the water, both inside a continuum. The fuller one gives each solute 12 explicit outer waters, beyond any that are bound to its centre. The other has no outer waters. The continuum has no hydrogen bonds, and hydrates small or highly charged ions too weakly, so without outer waters a reaction that neutralises charge is often too favourable by many powers of ten.", "structures": "The learned potential OrbMol-v2, with a cheap continuum and corrections from DFT, searched the number of bound waters, the donors, the protons' places, the shape and the conformation. The lowest forms were then relaxed in B3LYP-D4 by PySCF, in C-PCM water with SMD's radii, with def2-SVP on H to F, def2-TZVP on heavier atoms (less the main groups' f functions), and diffuse functions on N, chalcogens and halogens. They were ranked by their free energy in ωB97M-V, the main method, less 8 kJ/mol for each bound water, which is our estimate of its gain from outer waters. The lowest was given outer waters, as were any close second and any likely form with one or two more bound waters, which may last only among outer ones. The lowest of those was then taken, by that method and the potential's vibrations, or by DFT's own where those were in doubt. It's used in every method. The model with no outer waters uses the form from which that cluster was begun, which needn't be its own lowest. Except under its clusters, a species is described below as it is with no outer waters.", "outer_waters": "The learned potential searched about 250 arrangements of the outer waters on that form, and B3LYP-D4 relaxed the whole of the likeliest cluster in which the solute keeps its protons and ligands. Its vibrations are from one-sided differences of DFT's forces, less the potential's estimate of their anharmonic error. A solute X has the chemical potential of X(H₂O)₁₂, less that of (H₂O)₁₂ at a twelfth of the liquid's concentration. One minimum so stands for the liquid's many arrangements. Bound waters may come off as it relaxes, which leaves more than 12 outer ones, and those further ones are subtracted at water's own chemical potential. The solute's conformation isn't searched again among the waters, so it may keep an inner hydrogen bond that they would really open. A free ligand, or an ion with only water's ligands, usually has the mean of two or three independent searches. Any CCSD(T) value with outer waters is ωB97M-V's, plus what CCSD(T) changes in the reaction without them, in which each proton is for this counted as H₃O⁺ less H₂O. There is none if a species has another form among the waters.", "free_energies": "All methods share the terms for nuclear motion: a rigid rotor with B3LYP-D4's unscaled harmonic vibrations, from differences of its forces, with Grimme's free-rotor entropy for modes under about 100 cm⁻¹. Small imaginary wavenumbers, which waters' nearly free turns often give, count as real. The terms include the spin's multiplicity and the symmetry number, which for a complex and its clusters is that of its donors on the nearest ideal polyhedron, halved if it's chiral and its ligand isn't. A linear complex has the whole molecule's, if that is larger. Other forms, conformers and orbital degeneracy aren't counted. Solutes are at 1 mol/L, and water is the pure liquid.", "energies": "Final energies are single points by PySCF, in the def2-TZVPD basis with density fitting, in SMD's continuum of water at 25 °C, with SMD18's radii for Br and I and at least 2 Å for each metal. Elements past Kr have def2's scalar-relativistic core potentials, and there is no other relativity, no spin–orbit coupling and no counterpoise correction. The second continuum is C-PCM, with 1.2 times the van der Waals radii (1.32 Å for H, and at least 2.4 Å for metals) and no surface tensions. The values in a vacuum are on the same structures. There most ions with two or more negative charges don't bind their last electrons, which only the basis holds in. Open shells are unrestricted. Several fillings of the centre's open shell were tried where its levels lie close.", "water": "With outer waters, a water molecule's chemical potential is the step from (H₂O)₁₂ to (H₂O)₁₃, by the means of about 16 searches of each. Without them, it's that of one molecule in the continuum, at 55.34 mol/L.", "properties": "Charges, spins and Wiberg's bond orders are of ωB97M-V's orbitals in SMD, in intrinsic atomic orbitals that are built on the free atoms' Hartree–Fock orbitals. The frontier levels are that calculation's too, where the lowest empty one is often a diffuse state, and the dipole is about the centre of mass.", "tests": "Of 464 species that were searched again with twice the starts, 13 came out over 14 kJ/mol lower with outer waters, which is 2.5 powers of ten in a constant, and 13 as much higher. The largest fall was 25 kJ/mol. Of 925 searches of outer waters on ions that had several, 1 ended over 25 kJ/mol above their middle one, or the lower of two. Such a stray is left out, but wouldn't be noticed in a complex with a ligand, which nearly always has only one. In 189 reactions with no outer waters, ωB97M-V/def2-QZVPPD was 2.9 kJ/mol from the main method on average (4.2% of their free energies' mean size). In 189 reactions with no outer waters, ωB97M-V by Psi4 was 0.9 kJ/mol from the main method on average (1.3% of their free energies' mean size).", "runs": "The runs below include those on rival forms, whose warnings needn't apply to the forms that are used."}, "results": [{"model": "with 12 outer waters", "equation": "[Cr(H₂O)₆]³⁺ + CH₂N₅⁻ ⇌ [Cr(CH₃N₅)(OH)(H₂O)₄]²⁺ + H₂O", "known_error": "Against 553 binding constants that were measured, or follow from measured constants, ωB97M-V's values with 12 outer waters were 2.5 powers of ten off on average (50% of their mean size), with a mean error of +1.8. The other methods' average misses were: PBE0-D3(BJ) 3.3, r²SCAN-D4 2.9, CCSD(T) 2.5 (on 131). Between like-charged cases that differ only in the ion or the ligand, the 2741 changes were off by 67% of their measured mean size, and 92% of the 1754 of a power of ten or more had the right sign. Within one oxidation state, the 2708 changes were off by 67% of their measured mean size, and 92% of the 1736 of a power of ten or more had the right sign. The check of ωB97M-V, whose marks were 2 powers of ten, 50% and 85%, was missed. For the 270 with a ligand that we class, like this one, as binding by one donor, the mean error was +0.3, with a standard deviation of 1.9. For the 51 with this case's charges, the mean error was +0.3, with a standard deviation of 2.1. For the 16 with this ion, the mean error was +0.8, with a standard deviation of 3.0. Too few have this ligand to give an error for those.", "scatter": "Independent searches of one solute's outer waters scatter by about 6 kJ/mol, which here is a standard deviation of about 1.3 in the value.", "log₁₀ K of binding": {"ωB97M-V": 5.9, "PBE0-D3(BJ)": 5.3, "r²SCAN-D4": 5.7}, "agreement": "The 3 methods agree in sign, and span 0.6, or 10% of ωB97M-V's value. They share the structures and the model of the water, whose errors aren't in that spread."}, {"model": "with no outer waters", "equation": "[Cr(H₂O)₆]³⁺ + CH₂N₅⁻ ⇌ [Cr(CH₃N₅)(OH)(H₂O)₄]²⁺ + H₂O", "known_error": "Against 553 binding constants that were measured, or follow from measured constants, ωB97M-V's values with no outer waters were 9.3 powers of ten off on average (185% of their mean size), with a mean error of +9.3. The other methods' average misses were: PBE0-D3(BJ) 10.0, r²SCAN-D4 10.1, LC-ωPBE-D3(BJ) 10.4, CCSD(T) 9.1 (on 188). Between like-charged cases that differ only in the ion or the ligand, the 2741 changes were off by 121% of their measured mean size, and 93% of the 1754 of a power of ten or more had the right sign. Within one oxidation state, the 2708 changes were off by 120% of their measured mean size, and 93% of the 1736 of a power of ten or more had the right sign. The check of ωB97M-V, whose marks were 2 powers of ten, 50% and 85%, was missed. For the 270 with a ligand that we class, like this one, as binding by one donor, the mean error was +6.9, with a standard deviation of 5.1. For the 51 with this case's charges, the mean error was +10.5, with a standard deviation of 5.4. For the 16 with this ion, the mean error was +14.1, with a standard deviation of 9.2. Too few have this ligand to give an error for those.", "log₁₀ K of binding": {"ωB97M-V": 15.9, "PBE0-D3(BJ)": 18.1, "r²SCAN-D4": 18.2, "LC-ωPBE-D3(BJ)": 18.2}, "agreement": "The 4 methods agree in sign, and span 2.3, or 14% of ωB97M-V's value. They share the structures and the model of the water, whose errors aren't in that spread.", "in_another_continuum": {"ωB97M-V in C-PCM": 25.3}}], "free_energy's_parts_kJ_per_mol": {"ωB97M-V energy in a vacuum": -1457.9, "ωB97M-V SMD solvation": 1351.5, "B3LYP-D4 nuclear motion, with spin and symmetry": 15.6, "total with no outer waters": -90.8, "ωB97M-V change to the model with outer waters": 57.4, "total with 12 outer waters": -33.4}, "species": [{"species": "[Cr(H₂O)₆]³⁺", "spin": "quartet", "spins_tried": ["quartet"], "ωB97M-V_⟨S²⟩": 3.763, "coordination_number": 6, "shape": "octahedral", "bonds_to_the_centre": [{"donor": "H₂O", "B3LYP-D4_lengths_Å": [1.988, 1.991, 1.991, 1.993, 1.995, 1.996], "ωB97M-V_bond_orders": [0.37, 0.37, 0.37, 0.37, 0.36, 0.36]}], "ωB97M-V_charges_e": {"Cr": 1.64, "H₂O, on average": 0.23}, "ωB97M-V_spin_on_the_centre": 2.94, "most_positive_proton": {"on": "O", "ωB97M-V_charge_e": 0.457, "B3LYP-D4_bond_length_Å": 0.974}, "ωB97M-V_levels_eV": {"highest filled": -12.449, "lowest empty": -0.584}, "ωB97M-V_dipole_D": 4.31, "ωB97M-V_SMD_solvation_energy_kJ_per_mol": -1988.0, "B3LYP-D4_zero_point_energy_kJ_per_mol": 400.4, "symmetry_number": 24, "searched": {"relaxations by the learned potential": 264, "constitutions ranked by DFT": 5, "forms that DFT began to relax": 3}, "its_clusters_with_outer_waters": [{"hydrogen_bonds_given_to_the_outer_waters": 12, "hydrogen_bonds_taken_from_them": 3, "ωB97M-V_charge_on_them_e": 1.01, "B3LYP-D4_bonds_to_the_centre_Å": {"H₂O": [1.98, 1.987, 1.99, 2.017, 2.017, 2.024]}, "ωB97M-V_chemical_potential_less_that_with_no_outer_waters_kJ_per_mol": -96.3}, {"hydrogen_bonds_given_to_the_outer_waters": 12, "hydrogen_bonds_taken_from_them": 2, "ωB97M-V_charge_on_them_e": 1.02, "B3LYP-D4_bonds_to_the_centre_Å": {"H₂O": [1.986, 1.995, 1.997, 2.0, 2.007, 2.009]}, "ωB97M-V_chemical_potential_less_that_with_no_outer_waters_kJ_per_mol": -104.4}, {"hydrogen_bonds_given_to_the_outer_waters": 12, "hydrogen_bonds_taken_from_them": 2, "ωB97M-V_charge_on_them_e": 1.03, "B3LYP-D4_bonds_to_the_centre_Å": {"H₂O": [1.986, 1.988, 1.999, 2.001, 2.006, 2.012]}, "ωB97M-V_chemical_potential_less_that_with_no_outer_waters_kJ_per_mol": -103.5}]}, {"species": "CH₂N₅⁻", "spin": "singlet", "most_positive_proton": {"on": "N", "ωB97M-V_charge_e": 0.323, "B3LYP-D4_bond_length_Å": 1.018}, "ωB97M-V_most_negative_donor's_charge_e": -0.46, "ωB97M-V_levels_eV": {"highest filled": -8.246, "lowest empty": 1.527}, "ωB97M-V_dipole_D": 6.86, "ωB97M-V_SMD_solvation_energy_kJ_per_mol": -283.6, "B3LYP-D4_zero_point_energy_kJ_per_mol": 131.9, "symmetry_number": 1, "searched": {"relaxations by the learned potential": 176, "constitutions ranked by DFT": 1, "forms that DFT began to relax": 3}, "its_clusters_with_outer_waters": [{"hydrogen_bonds_given_to_the_outer_waters": 1, "hydrogen_bonds_taken_from_them": 5, "ωB97M-V_charge_on_them_e": -0.41, "ωB97M-V_chemical_potential_less_that_with_no_outer_waters_kJ_per_mol": 4.0}, {"hydrogen_bonds_given_to_the_outer_waters": 1, "hydrogen_bonds_taken_from_them": 6, "ωB97M-V_charge_on_them_e": -0.39, "ωB97M-V_chemical_potential_less_that_with_no_outer_waters_kJ_per_mol": 0.6}, {"hydrogen_bonds_given_to_the_outer_waters": 2, "hydrogen_bonds_taken_from_them": 6, "ωB97M-V_charge_on_them_e": -0.38, "ωB97M-V_chemical_potential_less_that_with_no_outer_waters_kJ_per_mol": 3.7}]}, {"species": "[Cr(CH₃N₅)(OH)(H₂O)₄]²⁺", "spin": "quartet", "spins_tried": ["quartet"], "ωB97M-V_⟨S²⟩": 3.767, "coordination_number": 6, "shape": "octahedral", "opposite_each_other": ["H₂O and H₂O", "H₂O and OH", "H₂O and ring N (like atom 1) of CH₃N₅"], "bonds_to_the_centre": [{"donor": "ring N (like atom 1) of CH₃N₅", "B3LYP-D4_lengths_Å": [2.043], "ωB97M-V_bond_orders": [0.41]}, {"donor": "OH", "B3LYP-D4_lengths_Å": [1.864], "ωB97M-V_bond_orders": [0.67]}, {"donor": "H₂O", "B3LYP-D4_lengths_Å": [2.024, 2.027, 2.043, 2.07], "ωB97M-V_bond_orders": [0.33, 0.33, 0.3, 0.27]}], "ωB97M-V_charges_e": {"Cr": 1.53, "CH₃N₅": 0.25, "H₂O, on average": 0.18, "OH": -0.51}, "ωB97M-V_spin_on_the_centre": 2.92, "the_ligands'_movable_protons_are_on": {"ring N (like atom 1)": 1}, "most_positive_proton": {"on": "O", "ωB97M-V_charge_e": 0.448, "B3LYP-D4_bond_length_Å": 0.973}, "ωB97M-V_levels_eV": {"highest filled": -9.727, "lowest empty": 0.177}, "ωB97M-V_dipole_D": 11.0, "ωB97M-V_SMD_solvation_energy_kJ_per_mol": -889.3, "B3LYP-D4_zero_point_energy_kJ_per_mol": 472.6, "symmetry_number": 1, "searched": {"relaxations by the learned potential": 660, "constitutions ranked by DFT": 57, "forms that DFT began to relax": 14}, "B3LYP-D4_harmonic_wavenumbers_cm⁻¹": "26 66 75 105 124 131 154 161 168 177 180 188 195 228 229 243 248 280 296 328 373 390 412 424 450 469 481 509 540 580 593 636 687 692 720 723 731 754 772 786 1046 1070 1081 1141 1193 1354 1471 1494 1530 1566 1575 1579 1595 1708 3339 3574 3619 3639 3719 3720 3724 3776 3782 3794 3797 3800", "B3LYP-D4_atoms_Å": "Cr 0.000 0.000 0.000; N 2.757 1.799 1.250; C 1.672 1.682 2.001; N 0.537 1.029 1.681; N -0.319 1.168 2.722; N 0.212 1.855 3.650; N 1.453 2.190 3.234; H 2.753 1.279 0.363; H 3.587 2.264 1.604; O -1.901 -0.059 0.816; O -0.746 -1.054 -1.583; O 0.423 -1.754 0.924; O 1.735 0.099 -0.674; O -0.538 1.732 -0.900; H 2.078 2.746 3.820; H -2.389 -0.898 0.767; H -1.916 0.229 1.752; H -0.212 -1.808 -1.889; H -0.969 -0.540 -2.379; H 1.165 -2.260 0.552; H -0.309 -2.382 1.055; H 1.784 0.118 -1.643; H -0.005 2.015 -1.663; H -1.472 1.829 -1.153", "its_clusters_with_outer_waters": [{"hydrogen_bonds_given_to_the_outer_waters": 9, "hydrogen_bonds_taken_from_them": 2, "ωB97M-V_charge_on_them_e": 0.62, "B3LYP-D4_bonds_to_the_centre_Å": {"ring N (like atom 1) of CH₃N₅": [2.054], "OH": [1.908], "H₂O": [2.008, 2.02, 2.033, 2.052]}, "ωB97M-V_chemical_potential_less_that_with_no_outer_waters_kJ_per_mol": -50.4}], "the_first_cluster's_B3LYP-D4_atoms_Å": "Cr 0.000 0.000 0.000; N 2.399 1.733 1.922; C 1.172 1.581 2.410; N 0.137 0.957 1.812; N -0.924 1.047 2.649; N -0.603 1.685 3.706; N 0.696 2.032 3.590; H 2.598 1.195 1.070; H 3.143 2.133 2.506; O -2.030 0.092 0.286; O -0.366 -0.970 -1.748; O 0.072 -1.768 0.974; O 1.898 -0.035 -0.196; O -0.087 1.778 -0.928; H 1.213 2.559 4.342; H -2.561 -0.631 -0.138; H -2.296 0.186 1.218; H 0.356 -1.593 -2.041; H -0.584 -0.383 -2.541; H 0.892 -2.286 0.791; H -0.708 -2.398 0.943; H 2.193 0.216 -1.086; H 0.537 1.859 -1.701; H -0.990 2.001 -1.289; O -0.980 0.596 -3.781; H -1.625 1.175 -3.317; H -0.151 1.123 -3.776; O -2.016 -3.393 0.951; H -1.782 -4.313 0.751; H -2.486 -3.062 0.152; O 1.419 1.852 -3.142; H 2.082 1.115 -3.217; H 1.854 2.652 -3.472; O 4.380 2.926 3.701; H 5.086 2.356 4.040; H 4.831 3.746 3.379; O -2.454 2.244 -2.076; H -3.202 1.894 -1.569; H -2.693 3.173 -2.324; O 3.067 -0.281 -3.331; H 2.622 -1.118 -3.061; H 3.893 -0.256 -2.825; O -3.083 4.800 -2.778; H -2.449 5.450 -2.436; H -3.070 4.930 -3.740; O 1.687 -2.526 -2.464; H 2.084 -2.776 -1.595; H 1.579 -3.346 -2.970; O 2.521 -2.563 0.113; H 3.326 -2.795 0.598; H 2.496 -1.562 0.035; O 5.482 5.259 2.788; H 5.951 5.169 1.943; H 6.136 5.653 3.387; O -2.929 -1.953 -1.179; H -3.648 -1.958 -1.828; H -2.096 -1.800 -1.673; O 2.258 3.410 5.350; H 2.389 2.993 6.216; H 3.103 3.259 4.854"}], "run_times": ["a search by a learned potential (OrbMol-v2, with a cheap continuum), with single points by B3LYP-D4 in C-PCM water in PySCF, 3 runs (3 to 19 atoms): 18 to 192 s each on 8 vCPUs (AMD EPYC).", "relaxation of the likeliest forms by B3LYP-D4 in C-PCM water, in PySCF (19 atoms): 407 s on 8 vCPUs (AMD EPYC).", "a search by a learned potential (OrbMol-v2, with a cheap continuum), with single points and forces by B3LYP-D4 in C-PCM water in PySCF (19 atoms): 285 s on 8 vCPUs (AMD EPYC).", "relaxation of the likeliest forms by B3LYP-D4 in C-PCM water, in PySCF, 2 runs (3 to 8 atoms): 17 to 67 s each on 4 vCPUs (AMD EPYC).", "vibrations by B3LYP-D4 in C-PCM water, in PySCF, 2 runs (3 to 8 atoms): 5 to 66 s each on 4 vCPUs (AMD EPYC).", "def2-TZVPD single points in PySCF, in four functionals in SMD water, and in ωB97M-V also in C-PCM and a vacuum, 13 runs (3 to 24 atoms): 11 to 1,517 s each on 4 vCPUs (AMD EPYC, Intel Xeon).", "vibrations by B3LYP-D4 in C-PCM water, in PySCF, 2 runs (19 to 24 atoms): 349 to 922 s each on 16 vCPUs (AMD EPYC).", "a search of outer waters by a learned potential (OrbMol-v2, with a cheap continuum), 7 runs (44 to 60 atoms): 605 to 1,587 s each on 32 vCPUs (AMD EPYC, Intel Xeon).", "relaxation with outer waters by B3LYP-D4 in C-PCM water, in PySCF, 6 runs (44 to 55 atoms): 413 to 1,339 s each on 16 vCPUs (AMD EPYC, Intel Xeon).", "vibrations with outer waters by B3LYP-D4 in C-PCM water, in PySCF, 17 runs (44 to 60 atoms): 1,327 to 2,544 s each on 32 vCPUs (AMD EPYC, Intel Xeon).", "def2-TZVPD single points in PySCF, in three functionals in SMD water, 6 runs (44 to 55 atoms): 691 to 2,023 s each on 16 vCPUs (AMD EPYC, Intel Xeon).", "a search by a learned potential (OrbMol-v2, with a cheap continuum), with single points by B3LYP-D4 in C-PCM water in PySCF (24 atoms): 325 s on 16 vCPUs (Intel Xeon).", "relaxation of the likeliest forms by B3LYP-D4 in C-PCM water, in PySCF, 2 runs (24 atoms): 672 to 1,146 s each on 16 vCPUs (AMD EPYC).", "a search by a learned potential (OrbMol-v2, with a cheap continuum), with single points and forces by B3LYP-D4 in C-PCM water in PySCF, 2 runs (24 to 27 atoms): 791 to 953 s each on 16 vCPUs (AMD EPYC).", "relaxation with outer waters by B3LYP-D4 in C-PCM water, in PySCF (60 atoms): 1,135 s on 32 vCPUs (Intel Xeon).", "def2-TZVPD single points in PySCF, in three functionals in SMD water (60 atoms): 1,662 s on 32 vCPUs (AMD EPYC)."]}